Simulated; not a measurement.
{"formula": "K2FeNpO6", "space_group": "Fm-3m", "property": "orbital make-up of the electronic states", "method": {"name": "r²SCAN+U (U = 2.5 eV on Fe and 1 eV on Np), with Löwdin's projections of the states", "program": "dft", "known_error": "We haven't tested it with a U on an f shell, and without a U another choice of orbitals often changes a share by 10 to 60% of itself, and typically moves a centre by 0.1 eV, or by 0.3 for an early metal's d and 0.7 for a metal's p."}, "notes": ["The DFT code projects the states on free atoms' orbitals, made orthogonal by Löwdin's method, and our own script averages over energy, so counts and shares are approximate.", "A shell's centre is the mean energy of the middle 80% of its filled states, over all its element's atoms, and its marks are the means around their 10% and 90% points. Its count includes its share of the bonds, so a formally empty shell has one too.", "What a shell has below the lowest energy that is counted, as in the 2s bands of N, O and F, is left out, so its count can be short.", "Energies are from the valence-band top, and states are counted down to −12 eV, or −17 for K 3p. A shell may have gaps between its marks, so its centre is a mean and needn't be a level. Weight in a distant band can pull a mark far out, and the centre too.", "The U lowers the filled states of the shell that it acts on and raises the empty ones, so these figures depend on its size.", "In reality the 5f states of Np are much changed by spin–orbit coupling and by correlation, which are left out, so their figures are only a rough guide.", "The shares of the highest filled and the lowest empty state are means over any states that are degenerate with them. Those within 0.3 eV can differ, since a flatter band nearby can outweigh that state.", "The rest of the states lies in shells that aren't named, such as most elements' outer s, or in no orbital, as between the atoms. Most metals' empty p shells aren't projected on, so their neighbours' counts and shares take in part of that weight.", "The d shell of Np is wide enough to take in part of the neighbours' states, so its weight in the filled states can be too high.", "The remaining notes are on the crystal's structure and ground state.", "In our tests on oxides, the gap in r²SCAN with a U missed measured ones by 0.5 eV on average, and was about as often too wide as too narrow.", "With spin–orbit coupling a gap in r²SCAN+U is usually too narrow, so it needn't be nearer the real one than the gap without.", "r²SCAN+U can choose the wrong magnetic order, or give one to a crystal that really has none."], "structure": {"cell": {"a": 8.103}, "sites": [["K", "8c", 0.25, 0.25, 0.25], ["Fe", "4a", 0, 0, 0], ["Np", "4b", 0.5, 0.5, 0.5], ["O", "24e", 0.2507, 0, 0]], "relaxed_in": "r²SCAN+U (U = 2.5 eV on Fe and 1 eV on Np)", "starting_structure": "a calculated one from the Alexandria database"}, "values": {"filled_shells": {"K 3p": {"electrons_per_atom": 6.0, "centre_eV": -11.48, "lower_mark_eV": -11.6, "upper_mark_eV": -11.4}, "Fe 3d": {"electrons_per_atom": 5.6, "centre_eV": -5.9, "lower_mark_eV": -6.8, "upper_mark_eV": -2.0}, "Np 6d": {"electrons_per_atom": 1.8, "centre_eV": -3.39, "lower_mark_eV": -6.0, "upper_mark_eV": -2.5}, "Np 5f": {"electrons_per_atom": 3.5, "centre_eV": -2.42, "lower_mark_eV": -3.6, "upper_mark_eV": -1.1}, "O 2p": {"electrons_per_atom": 4.7, "centre_eV": -2.3, "lower_mark_eV": -4.4, "upper_mark_eV": -0.6}}, "shares_within_0.3_eV_of_the_valence_band_top_percent": {"O 2p": 73, "Np 5f": 14, "Fe 3d": 6, "the rest": 7}, "shares_within_0.3_eV_of_the_conduction_band_bottom_percent": {"Np 5f": 100}, "shares_of_the_highest_filled_state_percent": {"O 2p": 69, "Np 5f": 18, "Fe 3d": 7, "the rest": 7}, "shares_of_the_lowest_empty_state_percent": {"Np 5f": 100}}, "ground_state": {"method": "r²SCAN+U", "program": "dft", "energy_above_hull_meV_per_atom": 70, "magnetic_order": "antiferromagnetic"}, "notes_on_the_results": {"notes": ["The highest energy at which K 3p holds most of the states is −11.38 eV, and the next band begins 4.30 eV above that."]}, "run_times": {"this_property": ["r²SCAN+U single point with density of states (20 atoms, 75 k-points, 700-point k-mesh for the density of states, spin-polarised): 41 s on 16 vCPUs (AMD EPYC)."]}}